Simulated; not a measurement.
{"formula": "Ag4Zn", "space_group": "R-3m", "property": "electric field gradients and quadrupole couplings", "method": {"name": "r²SCAN", "program": "dft", "known_error": "In our tests on 74 crystals, 83 quadrupole couplings of various elements lay typically 10% from the measured ones, and within 25% four times in five, though small ones can be far off."}, "notes": ["The gradients are for atoms at rest. Vzz is the tensor's principal value of largest size. A coupling is the size of eQVzz/h, for the isotope's tabulated quadrupole moment Q (Stone, IAEA, INDC(NDS)-0833, 2021). A site's number counts its element's sites in the structure's order."], "caution": "Some of these results are doubtful; see the notes after them.", "structure": {"cell": {"a": 2.89, "c": 34.607}, "sites": [["Ag", "6c", 0, 0, 0.2011], ["Ag", "6c", 0, 0, 0.3965], ["Zn", "3a", 0, 0, 0]], "relaxed_in": "r²SCAN", "starting_structure": "a calculated one from the Alexandria database"}, "values": {"sites": {"Ag1": {"Vzz_1e21_V_per_m2": -0.24, "asymmetry": 0.0}, "Ag2": {"Vzz_1e21_V_per_m2": 1.4, "asymmetry": 0.0}, "Zn": {"Vzz_1e21_V_per_m2": -2.31, "asymmetry": 0.0, "Vzz_axis": "along c", "isotope": "67Zn", "quadrupole_coupling_size_MHz": 6.8, "highest_NQR_line_MHz": 2.04}}}, "ground_state": {"method": "r²SCAN", "program": "dft", "energy_above_hull_meV_per_atom": 19, "magnetic_order": "none"}, "notes_on_the_results": {"notes": ["At Zn, a coarser mesh of k-points changes the gradient by 8%.", "At Ag1 and Ag2, a coarser mesh of k-points may change the gradient by up to a quarter, or by 0.04 × 10²¹ V/m² where it is small."]}, "run_times": {"this_property": ["r²SCAN single point with electric field gradients (5 atoms, 5,488 k-points): 15 s on 16 vCPUs (Intel Xeon).", "r²SCAN single point with electric field gradients (5 atoms, 2,450 k-points): 41 s on 4 vCPUs (Intel Xeon).", "Together these used 6.7 vCPU-minutes."]}}